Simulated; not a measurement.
{"formula": "Na3LaPu2Te6", "space_group": "C2/m", "property": "Bader charges", "method": {"name": "r²SCAN+rVV10, with Bader's analysis of the density", "program": "our DFT code", "known_error": "In our tests on over 100 crystals, our DFT code's and VASP's mean charges of an element differed by 0.01 e in the median, and by about 0.3 e at most, in perchlorates, where our DFT code's match a calculation with all the electrons."}, "notes": ["A Bader charge is not an oxidation state: in a salt it's usually smaller, and in an alloy it also counts how the atoms share the space.", "Our own script averages the atoms' charges, and gives any maximum of the density on a bond between two like atoms of a non-metal or metalloid to those atoms.", "The values leave out spin–orbit coupling.", "The remaining notes are on the crystal's structure and ground state.", "A partly filled 5f shell has several states in r²SCAN, and a calculation can end in one that is up to 0.1 eV per atom above the lowest, with another gap and another ranking of the magnetic orders.", "r²SCAN+rVV10 can choose the wrong magnetic order, or give one to a crystal that really has none."], "caution": "The crystal's structure or ground state is in some doubt; see the notes after the results.", "values": {"mean_charges_e": {"Na": 0.86, "La": 1.74, "Pu": 1.62, "Te": -1.26}, "mean_basin_volumes_Å3": {"Na": 10.2, "La": 23.4, "Pu": 23.4, "Te": 49.2}}, "structure": {"cell": {"a": 7.915, "b": 13.608, "c": 7.808, "beta": 109.57}, "sites": [["Na", "2a", 0, 0, 0], ["Na", "4g", 0, 0.3349, 0], ["La", "2d", 0, 0.5, 0.5], ["Pu", "4h", 0, 0.1669, 0.5], ["Te", "4i", 0.2409, 0, 0.7415], ["Te", "8j", 0.2496, 0.3302, 0.7416]], "relaxed_in": "r²SCAN+rVV10", "starting_structure": "a calculated one from the Alexandria database"}, "ground_state": {"method": "r²SCAN+rVV10", "program": "our DFT code", "energy_above_hull_meV_per_atom": 0, "magnetic_order": "ferromagnetic", "kind_of_order_is_decided_in_this_method": false}, "notes_on_the_results": {"notes": ["The remaining notes are on the crystal's structure and ground state.", "The ground state's moments on plutonium are the spins alone, without the orbital moments that spin–orbit coupling brings. The real moments on plutonium, and their order, may be quite different, or they may vanish.", "The magnetic order is undecided, since the lowest states are too close to rank with confidence.", "The gap depends on the order: in r²SCAN+rVV10 and on the same k-points, another state, with opposed spins and no net moment, has a gap that is 0.08 eV wider.", "In r²SCAN+rVV10, a gap as narrow as this crystal's is often half the real one, or less."]}, "run_times": {"this_property": ["Our DFT code, r²SCAN+rVV10 single point with Bader charges (12 atoms, 96 k-points, spin-polarised): 1.9 min on 16 vCPUs (Intel Xeon)."]}}